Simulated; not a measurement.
{"formula": "BiCuP2Se6", "space_group": "R-3", "property": "lattice thermal conductivity", "of": {"temperature_K": 300}, "method": {"name": "the phonons' Boltzmann equation with three-phonon, four-phonon and isotope scattering, and wave-like tunnelling between branches, on forces from r²SCAN+rVV10", "program": "The DFT code, phono3py 4.13 and FourPhonon 1.3, with our own scripts for the force constants", "known_error": "In our test of r²SCAN+rVV10 near 300 K on 14 crystals of layers or chains, and none of molecules, it was typically a factor of 1.4 from the measured value, and mostly too high."}, "notes": ["The crystal is taken as perfectly ordered, and any mixing of its elements on one kind of site, as in a solid solution, would usually lower the conductivity, and greatly if their masses differ widely.", "The conductivity is a mean over directions, for the perfect lattice as it is at 0 K, whether or not that survives to this temperature.", "The force constants were fitted to the forces in 70 randomly displaced supercells, with Born charges found by perturbation theory with r²SCAN.", "Across weak bonds the value is the least sure: in three layered crystals, other random supercells moved it by 11 to 24%, and the ratio of the best direction to the worst by up to 37%.", "The strongest bonds set the cubic forces' share, which says little of a loosely held atom.", "The carriers' medians are weighted by the heat that each mode carries, and that of the free path needn't be the product of the other two. These medians follow whichever modes still carry the heat, so more scattering can raise them.", "The carriers' speed along a direction is only its part that way, and the figures that name no direction are of the mean.", "Branches are counted from the lowest at each wavevector.", "The phonons' mesh has 441 wavevectors, and a listed mode's share of the heat is that of all its equivalent wavevectors together. The modes nearest Γ also stand for the longer waves that the mesh misses, so their shares, and those of the lowest frequencies, depend on the mesh.", "Tunnelling between branches is in the conductivity, and is left out of the shares of the heat and of the medians.", "An element's sites are numbered in the order in which the structure lists them.", "Wavevectors q are in the reciprocal axes of the conventional cell.", "The vibrations are calculated without spin–orbit coupling, which can shift them with such heavy atoms.", "The remaining notes are on the crystal's structure and ground state.", "r²SCAN+rVV10 puts Cu's and Ag's filled d levels too high, so such a compound's gap is typically 0.6 to 1.1 eV too narrow, and can close.", "With spin–orbit coupling a gap in r²SCAN+rVV10 is usually too narrow, so it needn't be nearer the real one than the gap without."], "caution": "The crystal's structure or ground state is in some doubt; see the notes after the results.", "values": {"conductivity_W_per_m_K": 0.98, "conductivity_by_axis_W_per_m_K": {"a": 1.2, "b": 1.2, "c": 0.52}, "isotopically_pure_conductivity_W_per_m_K": 0.99, "conductivity_in_100_nm_grains_W_per_m_K": 0.75, "conductivity_by_axis_within_one_100_nm_grain_W_per_m_K": {"a": 0.94, "b": 0.94, "c": 0.37}, "frequency_below_which_heat_is_carried_in_100_nm_grains_cm-1": {"50%": 31, "90%": 72}, "percent_of_heat_by_the_lowest_three_branches_in_100_nm_grains": 48, "lattice_thermal_diffusivity_mm2_per_s": 0.65, "isochoric_heat_capacity_MJ_per_m3_K": 1.52, "heat_carriers": {"median_free_path_nm": 32, "median_speed_km_per_s": 1.6, "median_lifetime_ps": 15, "percent_of_heat_capacity_that_carries_half_the_heat": 0.57}, "heat_carriers_along_the_best_direction": {"median_speed_km_per_s": 1.2, "median_lifetime_ps": 13, "percent_of_heat_capacity_that_carries_half_the_heat": 0.38}, "heat_carriers_along_the_worst_direction": {"median_speed_km_per_s": 1.3, "median_lifetime_ps": 27, "percent_of_heat_capacity_that_carries_half_the_heat": 0.15}, "frequency_below_which_heat_is_carried_cm-1": {"50%": 31, "90%": 56}, "percent_of_heat_by_frequency_cm-1": {"0 to 20": 33, "20 to 30": 15, "30 to 40": 34, "40 to 50": 6, "50 to 60": 3, "60 to 70": 1, "70 to 80": 1, "80 to 90": 0, "90 to 100": 1, "over 100": 5}, "percent_of_heat_by_branch": {"1": 20, "2": 23, "3": 9, "4": 19, "5": 12, "6": 4, "7 to 60": 15}, "modes_that_carry_the_most_heat": [{"branch": 4, "at": "q = (1/7, 0, 0)", "equivalent_wavevectors": 6, "frequency_cm-1": 31, "speed_km_per_s": 3.1, "lifetime_ps": 17, "percent_of_heat": 4.7}, {"branch": 4, "at": "q = (0, 1/7, 1/3)", "equivalent_wavevectors": 6, "frequency_cm-1": 31, "speed_km_per_s": 3.0, "lifetime_ps": 16, "percent_of_heat": 3.9}, {"branch": 4, "at": "q = (1/7, 0, 1/3)", "equivalent_wavevectors": 6, "frequency_cm-1": 31, "speed_km_per_s": 2.9, "lifetime_ps": 16, "percent_of_heat": 3.4}, {"branch": 2, "at": "q = (1/7, 0, 0)", "equivalent_wavevectors": 6, "frequency_cm-1": 18, "speed_km_per_s": 2.0, "lifetime_ps": 27, "percent_of_heat": 3.2}, {"branch": 2, "at": "q = (1/7, 0, 1/3)", "equivalent_wavevectors": 6, "frequency_cm-1": 18, "speed_km_per_s": 2.0, "lifetime_ps": 28, "percent_of_heat": 3.0}, {"branch": 5, "at": "q = (1/7, 0, 2/3)", "equivalent_wavevectors": 6, "frequency_cm-1": 32, "speed_km_per_s": 3.1, "lifetime_ps": 15, "percent_of_heat": 3.0}, {"branch": 2, "at": "q = (0, 1/7, 1/3)", "equivalent_wavevectors": 6, "frequency_cm-1": 18, "speed_km_per_s": 2.0, "lifetime_ps": 24, "percent_of_heat": 2.5}, {"branch": 2, "at": "q = (1/7, 0, 2/3)", "equivalent_wavevectors": 6, "frequency_cm-1": 18, "speed_km_per_s": 2.0, "lifetime_ps": 27, "percent_of_heat": 2.3}], "heat_capacity_weighted_anharmonic_linewidth_percent_of_frequency": 2.5, "cubic_forces_at_classical_thermal_displacements_percent_of_harmonic": 18, "four_phonon_percent_of_heat_carrying_phonons_scattering": 13, "tunnelling_percent_of_conductivity": 12}, "structure": {"cell": {"a": 6.569, "c": 40.469}, "sites": [["Bi", "6c", 0, 0, 0.0909], ["Cu", "6c", 0, 0, 0.3837], ["P", "6c", 0, 0, 0.2205], ["P", "6c", 0, 0, 0.2765], ["Se", "18f", 0.0059, 0.3544, 0.3723], ["Se", "18f", 0.0093, 0.6245, 0.1272]], "relaxed_in": "r²SCAN+rVV10", "starting_structure": "a calculated one from the Open Quantum Materials Database"}, "ground_state": {"method": "r²SCAN+rVV10", "program": "dft", "energy_above_hull_meV_per_atom": 5, "magnetic_order": "none"}, "notes_on_the_results": {"notes": ["The conductivity would be 15% higher without four-phonon scattering, and 1% lower in the relaxation-time approximation.", "Our own correction for the longest sound waves, which phono3py's mesh samples poorly, gives 11% of the conductivity.", "The grains' walls are taken to scatter every phonon. The conductivity in grains includes 0.11 W/(m K) of tunnelling, which was calculated again with the walls' scattering added to the modes' widths. The values by axis within one grain include tunnelling.", "Tunnelling isn't calculated again for the mean values without four-phonon scattering and with one isotope of each element, but is held at 0.12 W/(m K).", "By the fitted force constants, the lowest optical mode at Γ is 22 cm⁻¹, moving the atoms mostly perpendicular to c, with 54% of its kinetic energy on Se (27% on Se2 and 27% on Se1) and 31% on Bi; and the lowest mode of the waves that double the cell, at q = (0, 0, 3/2), is 15 cm⁻¹, moving the atoms mostly perpendicular to c, with 58% of its kinetic energy on Se (34% on Se2 and 24% on Se1) and 29% on Bi. Under 40 cm⁻¹ the fit can be off by tens of cm⁻¹, and can hide a weak instability. A mode can be low because its atoms are heavy, so these shares needn't show which atom is held most loosely.", "A separate calculation of its harmonic spectrum, by frozen waves, found no imaginary mode at its own wavevectors.", "The remaining notes are on the crystal's structure and ground state.", "The ground state's band edges weren't searched for again with spin–orbit coupling, so its gap with that may be too wide."]}, "run_times": {"this_property": ["Drawing of randomly displaced supercells: 2 s on 4 vCPUs (Intel Xeon).", "r²SCAN+rVV10 single point, 74 runs: from 15 s (60 atoms, 6 k-points) to 84 s (100 atoms, 6 k-points) on 16 vCPUs (AMD EPYC), summing to 49 min.", "r²SCAN DFPT permittivity and Born charges with their ground state (20 atoms, 32 k-points, 108-point k-mesh for the density and further k-points of its own for the field's response): 4.0 min on 16 vCPUs (AMD EPYC).", "phono3py and FourPhonon, phonon Boltzmann transport with three-phonon scattering and randomly sampled four-phonon processes, after a fit of force constants to given forces (20 atoms, 441 three-phonon q-points): 9.5 min on 16 vCPUs (AMD EPYC).", "Together these used 17 vCPU-hours."]}}